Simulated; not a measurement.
{"series": "The Li–Pt system (further candidates)", "what_changes": "the structure, and the share of Pt where the formulas differ", "about": "These values are gathered from the members' own records, and the series may have further members that aren't given here. A pair of members is compared in the methods that have both. The methods disagree on it if two put it in opposite orders, each by more than any stated margin, and it's otherwise too close to tell if one is within that margin. Signs are counted likewise. A percentage is null where the mean size is within the margin. Agreement between methods doesn't show that they're right.", "quantities": [{"quantity": "the mean ρλ at 295 K, in 1e-16 Ω m²", "methods_and_checks": ["Plane-wave PAW DFT in our DFT code, on perfect crystals, each at its functional's own 0 K lattice."], "members": [{"member": "Li2Pt (space group P6/mmm)", "note": "In r²SCAN, RPBE and r²SCAN with spin–orbit coupling the program warned that its phonons hadn't converged with their meshes. Its lattice has imaginary harmonic phonons at 295 K in r²SCAN, PBEsol, RPBE and r²SCAN with spin–orbit coupling, of up to 8.2i meV. Whether the real crystal keeps this structure wasn't calculated.", "r²SCAN": 13.3, "PBEsol": 13.1, "RPBE": 13.8, "r²SCAN with spin–orbit coupling": 13.9, "LAK": 13.5, "TASK": 13.5, "HSE06": 13.3, "r²SCAN in VASP": 13.3}, {"member": "LiPt (space group P-6m2)", "r²SCAN": 9.72, "PBEsol": 9.7, "RPBE": 9.88, "r²SCAN with spin–orbit coupling": 10.6, "LAK": 9.75, "TASK": 9.69, "HSE06": 9.62}, {"member": "LiPt7 (space group Fm-3m)", "note": "In HSE06 the program warned of a possible lower state, with a gap or unpaired spins, though true metals can get that warning too. A search of the primitive cell found one 1.4 meV an atom lower, with moments of up to 0.14 µB. All other HSE06 values here are of the higher state. In HSE06 the lower one's mean ρλ is 6.26e-16 Ω m², or 1.04 times the higher one's. Hybrids tend to overstate metals' magnetism, and no finer mesh was tried, so the real crystal may have no such state.", "r²SCAN": 5.4, "PBEsol": 5.21, "RPBE": 5.47, "r²SCAN with spin–orbit coupling": 6.28, "LAK": 5.47, "TASK": 5.39, "HSE06": 6.05}], "agreement": {"margin": 0.05, "all methods": {"on_each_member's_sign": {"agree": 3, "disagree": 0}, "on_each_pair's_order": {"agree": 3, "disagree": 0}}, "PBEsol against r²SCAN": {"on_each_member's_sign": {"agree": 3, "disagree": 0}, "on_each_pair's_order": {"agree": 3, "disagree": 0}, "mean_difference": -0.137, "mean_absolute_difference_as_percent_of_the_mean_size": 1.4, "mean_absolute_difference_in_changes_between_members_as_percent_of_their_mean_size": 2.3}, "RPBE against r²SCAN": {"on_each_member's_sign": {"agree": 3, "disagree": 0}, "on_each_pair's_order": {"agree": 3, "disagree": 0}, "mean_difference": 0.243, "mean_absolute_difference_as_percent_of_the_mean_size": 2.6, "mean_absolute_difference_in_changes_between_members_as_percent_of_their_mean_size": 5.4}, "r²SCAN with spin–orbit coupling against r²SCAN": {"on_each_member's_sign": {"agree": 3, "disagree": 0}, "on_each_pair's_order": {"agree": 3, "disagree": 0}, "mean_difference": 0.787, "mean_absolute_difference_as_percent_of_the_mean_size": 8.3, "mean_absolute_difference_in_changes_between_members_as_percent_of_their_mean_size": 3.5}, "LAK against r²SCAN": {"on_each_member's_sign": {"agree": 3, "disagree": 0}, "on_each_pair's_order": {"agree": 3, "disagree": 0}, "mean_difference": 0.1, "mean_absolute_difference_as_percent_of_the_mean_size": 1.1, "mean_absolute_difference_in_changes_between_members_as_percent_of_their_mean_size": 2.2}, "TASK against r²SCAN": {"on_each_member's_sign": {"agree": 3, "disagree": 0}, "on_each_pair's_order": {"agree": 3, "disagree": 0}, "mean_difference": 0.0533, "mean_absolute_difference_as_percent_of_the_mean_size": 0.8, "mean_absolute_difference_in_changes_between_members_as_percent_of_their_mean_size": 2.9}, "HSE06 against r²SCAN": {"on_each_member's_sign": {"agree": 3, "disagree": 0}, "on_each_pair's_order": {"agree": 3, "disagree": 0}, "mean_difference": 0.183, "mean_absolute_difference_as_percent_of_the_mean_size": 2.6, "mean_absolute_difference_in_changes_between_members_as_percent_of_their_mean_size": 9.5}}}, {"quantity": "the bulk's mean phonon-limited resistivity at 295 K, in µΩ cm", "methods_and_checks": ["Plane-wave PAW DFT in our DFT code, on perfect crystals, each at its functional's own 0 K lattice. The linearised Boltzmann equation was solved with harmonic phonons and their couplings from density-functional perturbation theory. It leaves out thermal expansion, anharmonicity, defects, and scattering by other electrons or by spins. A mean resistivity is that of the mean conductivity. A mean free path is the Fermi surface's ρλ over the resistivity, unless it's weighted by the current. This method missed its lab check. At room temperature the main method differed from the measured phonon-limited resistivities of 10 compounds by a factor of 1.6 on average (7 too low). Studies of one compound can differ by 70%. It differed from 16 less certain values, most of which include defects' resistance, by a factor of 1.9 on average (15 too low)."], "members": [{"member": "Li2Pt (space group P6/mmm)", "note": "In r²SCAN, RPBE and r²SCAN with spin–orbit coupling the program warned that its phonons hadn't converged with their meshes. Its lattice has imaginary harmonic phonons at 295 K in r²SCAN, PBEsol, RPBE and r²SCAN with spin–orbit coupling, of up to 8.2i meV. Whether the real crystal keeps this structure wasn't calculated."}, {"member": "LiPt (space group P-6m2)", "r²SCAN": 4.32, "PBEsol": 4.48, "RPBE": 4.63, "r²SCAN with spin–orbit coupling": 5.51}, {"member": "LiPt7 (space group Fm-3m)", "r²SCAN": 11.0, "PBEsol": 9.21, "RPBE": 11.6, "r²SCAN with spin–orbit coupling": 14.9}], "agreement": {"margin": 0.05, "all methods": {"on_each_member's_sign": {"agree": 2, "disagree": 0}, "on_each_pair's_order": {"agree": 1, "disagree": 0}}, "PBEsol against r²SCAN": {"on_each_member's_sign": {"agree": 2, "disagree": 0}, "on_each_pair's_order": {"agree": 1, "disagree": 0}, "mean_difference": -0.815, "mean_absolute_difference_as_percent_of_the_mean_size": 12.7, "mean_absolute_difference_in_changes_between_members_as_percent_of_their_mean_size": 29.2}, "RPBE against r²SCAN": {"on_each_member's_sign": {"agree": 2, "disagree": 0}, "on_each_pair's_order": {"agree": 1, "disagree": 0}, "mean_difference": 0.455, "mean_absolute_difference_as_percent_of_the_mean_size": 5.9, "mean_absolute_difference_in_changes_between_members_as_percent_of_their_mean_size": 4.3}, "r²SCAN with spin–orbit coupling against r²SCAN": {"on_each_member's_sign": {"agree": 2, "disagree": 0}, "on_each_pair's_order": {"agree": 1, "disagree": 0}, "mean_difference": 2.54, "mean_absolute_difference_as_percent_of_the_mean_size": 33.2, "mean_absolute_difference_in_changes_between_members_as_percent_of_their_mean_size": 40.6}}}, {"quantity": "the mean resistivity of a 10 nm square line with diffuse walls at 295 K, in µΩ cm", "methods_and_checks": ["Plane-wave PAW DFT in our DFT code, on perfect crystals, each at its functional's own 0 K lattice. Each film or square line is a flawless single crystal at 295 K, with the bulk's bands, and with walls that are assumed to scatter every electron diffusely. Grain boundaries, liners, surface states and confinement are left out, so the narrowest widths only show that model's limit. It's solved in the relaxation-time approximation, in which each state takes the transport time of the nearest patch of the Fermi surface in the bulk's full Boltzmann solution for scattering by phonons. A mean is over 192 evenly spread orientations, as for long grains in series. This model passed its lab check on elemental metals' films. With diffuse faces the main method differed from 16 measured rises in resistivity of thin single-crystal films, of 6 elemental metals and nearly all from one laboratory, by 39% on average (12 too low), where our limit for passing is 50%, and gave about half of the one magnet's. It differed from 12 less certain values by a factor of 1.5 on average. An earlier study of this model missed a stricter limit on more films. Lines are unchecked. No compound has a firm check."], "members": [{"member": "LiPt (space group P-6m2)", "r²SCAN": 23.5, "PBEsol": 22.0, "RPBE": 23.5, "r²SCAN with spin–orbit coupling": 27.1}, {"member": "LiPt7 (space group Fm-3m)", "r²SCAN": 16.6, "PBEsol": 14.5, "RPBE": 17.2, "r²SCAN with spin–orbit coupling": 21.2}], "agreement": {"margin": 0.2, "all methods": {"on_each_member's_sign": {"agree": 2, "disagree": 0}, "on_each_pair's_order": {"agree": 1, "disagree": 0}}, "PBEsol against r²SCAN": {"on_each_member's_sign": {"agree": 2, "disagree": 0}, "on_each_pair's_order": {"agree": 1, "disagree": 0}, "mean_difference": -1.8, "mean_absolute_difference_as_percent_of_the_mean_size": 9.0, "mean_absolute_difference_in_changes_between_members_as_percent_of_their_mean_size": 8.7}, "RPBE against r²SCAN": {"on_each_member's_sign": {"agree": 2, "disagree": 0}, "on_each_pair's_order": {"agree": 1, "disagree": 0}, "mean_difference": 0.3, "mean_absolute_difference_as_percent_of_the_mean_size": 1.5, "mean_absolute_difference_in_changes_between_members_as_percent_of_their_mean_size": 8.7}, "r²SCAN with spin–orbit coupling against r²SCAN": {"on_each_member's_sign": {"agree": 2, "disagree": 0}, "on_each_pair's_order": {"agree": 1, "disagree": 0}, "mean_difference": 4.1, "mean_absolute_difference_as_percent_of_the_mean_size": 20.4, "mean_absolute_difference_in_changes_between_members_as_percent_of_their_mean_size": 14.5}}}]}